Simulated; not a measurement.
{"formula": "CuSiO3", "space_group": "Pmma", "property": "core-level shift in X-ray photoemission", "of": {"line": "Cu 2p", "reference": "copper, in space group 225"}, "method": {"name": "r²SCAN without spin–orbit coupling, with a core electron lifted to the lowest empty level on one atom in a supercell of 80 atoms, and the valence electrons relaxed (ΔSCF). Our own script subtracts the reference crystal's result", "program": "VASP 6.6.1, with our DFT code and pydefect 0.10.1 for a charged supercell's images", "known_error": "Our only tests on magnets were ten lines of Fe, Co, Ni, NiO, Co₃Sn₂S₂, CuBi₂O₄ and VN (to which r²SCAN gives moments), of which divalent Cu's lay 1.9 eV below the measured one with the electron lifted as here, and the others from 0.7 below to 0.4 above, while in ionic oxides without moments most lines were about 1 eV too high."}, "notes": ["Counted from the valence band's top, as the known error's measurements of such crystals are too, a shift tells as much of that top as of the atom's charge. Counted from the Fermi level, as most spectra are, the line would lie higher by up to that top's real distance from the conduction band. The top is r²SCAN's, whose error differs between kinds of state, so a small shift between two crystals with unlike tops may be the functional's.", "A positive shift is a higher binding energy than the reference's. The initial-state part is from the level's depth in the ground state, and the screening part is positive where the hole is screened less well than in the reference. Satellites, vibrations and surfaces are left out.", "The reference was calculated at its measured structure.", "The remaining notes are on the crystal's structure and ground state.", "A non-collinear magnetic order, of which none was calculated, may be lower.", "Without a U, the gap in r²SCAN+rVV10 of a compound with moments on an open d shell can be several times too narrow.", "r²SCAN+rVV10 can choose the wrong magnetic order, or give one to a crystal that really has none."], "caution": "Some of these results are doubtful; see the notes after them.", "values": {"binding_energy_from_the_valence_band_top_eV": 930.92, "binding_energy_shift_eV": -1.78, "initial_state_part_eV": -0.7, "screening_part_eV": -1.08, "counted_from": "the valence band's top", "reference_counted_from": "the Fermi level"}, "structure": {"cell": {"a": 8.578, "b": 2.833, "c": 4.613}, "sites": [["Cu", "2a", 0, 0, 0], ["Si", "2f", 0.25, 0.5, 0.4125], ["O", "2e", 0.25, 0, 0.6014], ["O", "4j", 0.0937, 0.5, 0.2165]], "relaxed_in": "r²SCAN+rVV10", "starting_structure": "a calculated one from the Materials Project"}, "ground_state": {"method": "r²SCAN+rVV10", "program": "our DFT code", "energy_above_hull_meV_per_atom": 56, "magnetic_order": "antiferromagnetic"}, "notes_on_the_results": {"notes": ["Divalent Cu's line probably comes out about 2 eV too low, so even the shift's sign may be wrong.", "The spins were started in the crystal's antiferromagnetic order. The reference, copper, is calculated with no moments allowed, so any shift includes what the moments themselves do. The calculated moment on Cu, if it is real, would split the line into a multiplet. That is left out, since the level is averaged over both spins, so a spectrum's tallest peak may lie elsewhere. The hole changes its atom's valence moment from 0.7 to 0.0 μB. A real line then has satellites, and this is the energy of its best screened part.", "In r²SCAN, whose gaps are usually too narrow, the hole pulls an empty level down to the valence band, and electrons fall into it. That makes the energy less sure than usual. With the core electron taken out, the supercell's charge then spreads through that band, and a point charge's correction for its periodic images doesn't apply. So the energy is a neutral supercell's, in which the core electron stays, and which has no such correction. That stands for photoemission with the lowered level filled, since taking an electron from the valence band's top, far from the hole, costs nothing on this scale. If a real hole pulls such a level down too, its line has satellites, and this is the energy of its best screened part.", "The level's depth is from the crystal's own cell, and the screening part from two runs of the supercell with the same settings, with the hole and without. There the hole's atom is a species of its own, and the others may have softer PAW files. The neutral supercell was run beside a charged one, and is taken since its energy is lower than that one's with the correction. Its valence band's top is placed by a further run of the crystal's own cell, with the other atoms' PAW files.", "The remaining notes are on the crystal's structure and ground state.", "An estimate puts this formula's other structure higher. It rests on a stored DFT result in our DFT code's r²SCAN, shifted by a fit to the scale of our DFT code's r²SCAN+rVV10. Only the shift depends on a structure that a learned potential relaxed."]}, "run_times": {"this_property": ["Our DFT code, PBEsol+U DFPT permittivity and Born charges with their ground state (40 atoms, 48 k-points, 4×4×4 k-mesh for the field's response in a reduced basis, spin-polarised): 6.7 min on 32 vCPUs (AMD EPYC).", "pydefect, image-charge correction: 2 s on 4 vCPUs (AMD EPYC).", "Its runs, timed or not, include those on its reference."]}}